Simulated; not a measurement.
{"material": "Pnma YScO₃(100) on Fm-3m Rh(110)", "what": "A dielectric film's permittivity, and the inverse capacitance of its ideal interface, calculated in r²SCAN+rVV10", "check_against_measurements": "The interface capacitance from this method failed its check against measurements, so it is only an ideal, abrupt interface's and shouldn't be taken for a real device's. On six measured capacitors it did worse than guessing, being about 60 m²/F too low for two of amorphous Al₂O₃, for which sapphire stood in, and from 7 too low to 9 too high for the others. The permittivities were far better than guessing, but also missed the bars that were set beforehand: the static one through a few crystals with soft modes, and the electronic one narrowly.", "cell": {"method": "Both lattices are from r²SCAN+rVV10 in VASP, and the electrode is strained to fit the film. This is the pair's smallest fit, whose faces needn't be those that would grow. The learned potential PET-MAD, with D3's dispersion, relaxed 32 placings and chose the endings and how the two lie. r²SCAN+rVV10 in our DFT code then relaxed the stack to 0.01 eV/Å, within any symmetry that it nearly had, and with the electrode's last 3 Å held where that potential left it. The DFT runs have no spin. It wasn't searched for unstable modes, and nothing tests whether the two would react.", "film": {"bulk_lattice_lengths_A": [5.715, 7.888, 5.417], "atoms": 90, "thickness_between_outer_atoms_A": 24.4, "plane_at_the_interface_before_relaxing": "2 O"}, "electrode": {"bulk_lattice_lengths_A": [3.795, 3.795, 3.795], "atoms": 32, "thickness_between_outer_atoms_A": 9.1, "plane_at_the_interface_before_relaxing": "4 Rh", "strain_in_the_plane": "+3.9% and +0.9%"}, "shortest_distance_across": "2.02 Å, from the electrode's Rh to the film's O"}, "definitions": "The permittivity is along the film's normal. For a film of thickness t, 1/C per area is t/(ε ε₀) plus this one interface's inverse capacitance, and a capacitor's other interface adds its own. t counts from where the film would begin if all its atoms had the density of its middle, and each Å by which that plane is moved into the film adds 11.29/ε m²/F. A negative value only means that the film acts thinner than t. The added oxide thickness is the same quantity in Å of SiO₂. The electrode's imperfect screening is included. A small part of that, the Fermi level's rise within its bands, was worked out from its levels outside the program. Here t counts from 1.10 Å above the electrode's highest atom. Our DFT code's own output counts t from the input's dielectric_boundary, midway between the two sides, and lacks that small part, so it prints another value.", "with_relaxed_ions": {"method": "r²SCAN+rVV10, on 5×4 k-points with 0.15 eV of Gaussian smearing. A charged sheet over the film draws in 3×10¹² electrons per cm², and the values come from a straight line through the potential's change in the film. The ions relax in its field, at 0 K, with the film free along its normal and in shear but clamped in its plane. Constant forces cancel those that the first relaxation left.", "program": "Our DFT code (PAW, 500 eV)", "known_error": "The permittivity was a median of 4% from measurements at room temperature, on 39 crystals, but four of the five measured above 30 came out 18 to 110% too high. The inverse capacitance failed its check, and in trials on about 40 stacks a thicker film, a tighter relaxation or an electrode's finer k-mesh moved it by up to 0.8 m²/F, but for one that then fell into another structure.", "errors_from_the_lines_bend_and_any_leak_alone": {"permittivity": 0.08, "inverse_capacitance_m2_per_F": 0.03}, "static_permittivity": 20.2, "inverse_interface_capacitance_m2_per_F": 0.3, "added_oxide_thickness_A": 0.1}, "with_frozen_ions": {"method": "r²SCAN+rVV10, on 5×4 k-points with 0.15 eV of Gaussian smearing. A charged sheet over the film draws in 3×10¹² electrons per cm², and the values come from a straight line through the potential's change in the film. The ions are frozen.", "program": "Our DFT code (PAW, 500 eV)", "known_error": "The permittivity was 5% too high on average, against 36 measured crystals. This inverse capacitance wasn't compared with measurements. A k-mesh twice as fine moved it by up to 0.3 m²/F on ten electrodes. VASP repeated it within 0.5 on five of the six stacks that had a value in both codes.", "errors_from_the_lines_bend_and_any_leak_alone": {"permittivity": 0.004, "inverse_capacitance_m2_per_F": 0.03}, "electronic_permittivity": 4.43, "inverse_interface_capacitance_m2_per_F": -0.5, "added_oxide_thickness_A": -0.2}, "bulk_crystal": {"method": "The dielectric response of the film's bulk crystal in r²SCAN+rVV10, along the film's normal, at 0 K and in a fixed cell", "program": "our DFT code", "known_error": "Against measurements, the electronic value was 5% too high on average (41 crystals). The static one was a median of 5% off (43), but up to 60% too high where a mode is soft, and over three times too high in rutile.", "warnings": ["Some of these results are doubtful; see the notes after them."], "pressure_at_this_lattice_GPa": -0.9, "static_permittivity": 20.6, "electronic_permittivity": 4.44, "notes_on_the_results": {"warnings": ["The static dielectric tensor may be off by 0.1% because a polar mode is soft. Rerun with .accuracy('high') and without any SCF tolerance, then compare the two tensors."]}}, "structure": {"about": "As relaxed above. The first 90 atoms are the film's.", "cell_in_the_plane_A": [[5.417, 0.0], [0.0, 7.888]], "symbols": "O O Y O Sc Sc O Y O O O O Y O Sc Sc O Y O O O O Y O Sc Sc O Y O O O O Y O Sc Sc O Y O O O O Y O Sc Sc O Y O O O O Y O Sc Sc O Y O O O O Y O Sc Sc O Y O O O O Y O Sc Sc O Y O O O O Y O Sc Sc O Y O O Rh Rh Rh Rh Rh Rh Rh Rh Rh Rh Rh Rh Rh Rh Rh Rh Rh Rh Rh Rh Rh Rh Rh Rh Rh Rh Rh Rh Rh Rh Rh Rh", "positions_A": "3.38 3.91 41.20; 3.38 0.25 41.20; 2.74 6.03 40.53; 0.52 2.08 40.76; 5.19 0.23 40.34; 5.19 3.93 40.35; 4.86 6.03 40.20; 2.60 2.08 40.19; 1.51 4.59 39.25; 1.51 7.46 39.25; 4.34 3.54 38.60; 4.34 0.62 38.60; 0.08 6.03 37.94; 1.92 2.08 37.92; 2.61 0.13 37.57; 2.61 4.03 37.57; 3.32 6.03 37.35; 5.24 2.08 37.15; 0.98 4.59 36.42; 0.98 7.46 36.42; 3.67 3.53 35.81; 3.67 0.64 35.81; 2.52 6.03 35.09; 0.63 2.08 35.02; -0.07 0.10 34.69; -0.07 4.06 34.69; 4.63 6.03 34.39; 2.75 2.08 34.34; 1.60 4.60 33.60; 1.60 7.46 33.60; 4.31 3.52 32.95; 4.31 0.64 32.95; 0.03 6.03 32.21; 1.94 2.08 32.17; 2.64 0.11 31.85; 2.64 4.06 31.85; 3.34 6.03 31.53; 5.24 2.08 31.49; 0.96 4.59 30.75; 0.96 7.47 30.75; 3.67 3.52 30.11; 3.67 0.64 30.10; 2.53 6.03 29.36; 0.63 2.08 29.32; -0.07 0.11 29.00; -0.07 4.05 29.00; 4.65 6.03 28.68; 2.74 2.08 28.64; 1.60 4.58 27.90; 1.60 7.47 27.90; 4.31 3.52 27.26; 4.31 0.64 27.25; 0.03 6.02 26.51; 1.94 2.08 26.48; 2.64 0.11 26.15; 2.64 4.05 26.15; 3.34 6.03 25.83; 5.24 2.09 25.79; 0.96 4.58 25.05; 0.96 7.46 25.05; 3.67 3.51 24.41; 3.67 0.64 24.41; 2.53 6.03 23.67; 0.63 2.08 23.62; -0.07 0.11 23.31; -0.07 4.05 23.30; 4.64 6.02 22.99; 2.75 2.09 22.93; 1.61 4.58 22.20; 1.59 7.46 22.18; 4.29 3.50 21.59; 4.30 0.62 21.57; 0.04 6.05 20.83; 1.95 2.08 20.72; 2.64 8.00 20.45; 2.65 4.06 20.45; 3.35 6.03 20.11; 5.21 2.06 20.08; 0.95 4.60 19.39; 0.95 7.46 19.33; 3.76 3.50 18.77; 3.74 0.61 18.72; 2.61 6.10 17.95; 0.51 2.09 17.92; -0.02 7.95 17.53; 0.01 4.10 17.65; 4.67 5.98 17.17; 2.62 2.11 17.39; 1.89 4.29 16.88; 1.85 7.83 16.78; 0.33 2.92 6.00; 1.69 4.90 7.14; 0.33 2.93 8.52; 4.39 4.91 9.84; 0.33 2.94 11.13; 4.39 4.91 12.50; 0.33 2.91 13.86; 4.41 5.00 15.08; 0.33 6.87 6.00; 1.69 0.95 7.14; 0.33 6.87 8.52; 4.40 0.97 9.84; 0.33 6.87 11.12; 4.39 0.98 12.41; 0.33 6.84 13.79; 4.39 0.99 14.98; 3.04 2.92 6.00; 4.39 4.90 7.14; 3.04 2.93 8.52; 1.68 4.90 9.82; 3.04 2.95 11.13; 1.69 4.87 12.43; 3.04 2.95 13.86; 1.70 4.94 14.98; 3.04 6.87 6.00; 4.39 0.95 7.14; 3.04 6.87 8.52; 1.68 0.96 9.82; 3.04 6.88 11.12; 1.69 0.95 12.43; 3.04 6.89 13.80; 1.66 0.90 14.97"}, "run_times": ["structure search with the learned potential PET-MAD and D3 (122 atoms): 187 s on 16 vCPUs (AMD EPYC).", "r²SCAN+rVV10 relaxation of the stack in our DFT code (122 atoms): 753 s on 16 vCPUs (AMD EPYC).", "r²SCAN+rVV10 gating of the stack with frozen ions in our DFT code (122 atoms): 834 s on 16 vCPUs (AMD EPYC).", "r²SCAN+rVV10 gating of the stack with relaxed ions in our DFT code (122 atoms): 1,896 s on 32 vCPUs (AMD EPYC).", "r²SCAN+rVV10 dielectric response of the bulk crystal in our DFT code (20 atoms): 73 s on 16 vCPUs (AMD EPYC)."]}